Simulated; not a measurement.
{"formula": "Ba3Ta6Si4O26", "space_group": "P-62m", "property": "lattice thermal conductivity", "of": {"temperature_K": 600}, "method": {"name": "the phonons' Boltzmann equation with three-phonon, four-phonon and isotope scattering, and wave-like tunnelling between branches, on forces from r²SCAN", "program": "The DFT code, phono3py 4.13 and FourPhonon 1.3, with our own scripts for the force constants", "known_error": "In our test of r²SCAN near 300 K on 7 crystals with such strongly damped phonons, it was typically a factor of 1.4 from the measured value, and mostly too low. Our tests had no runs at half the displacements."}, "notes": ["The conductivity is a mean over directions, for the perfect lattice as it is at 0 K, whether or not that survives to this temperature.", "The force constants were fitted to the forces in 38 randomly displaced supercells, with Born charges found by perturbation theory with r²SCAN.", "The strongest bonds set the cubic forces' share, which says little of a loosely held atom.", "The carriers' medians are weighted by the heat that each mode carries, and that of the free path needn't be the product of the other two. These medians follow whichever modes still carry the heat, so more scattering can raise them.", "Branches are counted from the lowest at each wavevector.", "The phonons' mesh has 125 wavevectors, and a listed mode's share of the heat is that of all its equivalent wavevectors together. The modes nearest Γ also stand for the longer waves that the mesh misses, so their shares, and those of the lowest frequencies, depend on the mesh. The four-phonon rates are sampled at random, so the lifetime and share of a mode that is scattered mostly that way can be far off.", "Tunnelling between branches is in the conductivity, and is left out of the shares of the heat and of the medians.", "The grains' walls are taken to scatter every phonon. The values by axis within one grain have the bulk crystal's tunnelling.", "Wavevectors q are in the reciprocal axes of the conventional cell.", "The values leave out spin–orbit coupling.", "The remaining notes are on the crystal's structure and ground state.", "In a wide-gap oxide of Ti, V, Nb, Ta, Mo or W, the gap in r²SCAN is typically 0 to 15% below the measured edge of absorption, by our tests."], "caution": "Some of these results are doubtful; see the notes after them.", "structure": {"cell": {"a": 9.034, "c": 7.737}, "sites": [["Ba", "3f", 0.3972, 0, 0], ["Ta", "6i", 0.7618, 0, 0.256], ["Si", "4h", "1/3", "2/3", 0.2933], ["O", "2d", "1/3", "2/3", 0.5], ["O", "3f", 0.773, 0, 0], ["O", "3g", 0.7197, 0, 0.5], ["O", "6i", 0.1786, 0, 0.2676], ["O", "12l", 0.1826, 0.6948, 0.2151]], "relaxed_in": "r²SCAN", "starting_structure": "a measured one from the Crystallography Open Database"}, "values": {"conductivity_W_per_m_K": 1.8, "conductivity_by_axis_W_per_m_K": {"a": null, "b": null, "c": 2.7}, "isotopically_pure_conductivity_W_per_m_K": 1.9, "conductivity_in_100_nm_grains_W_per_m_K": 1.7, "conductivity_by_axis_within_one_100_nm_grain_W_per_m_K": {"a": null, "b": null, "c": 2.6}, "frequency_below_which_heat_is_carried_in_100_nm_grains_cm-1": {"50%": 73, "90%": 577}, "percent_of_heat_by_the_lowest_three_branches_in_100_nm_grains": 37, "lattice_thermal_diffusivity_mm2_per_s": 0.69, "isochoric_heat_capacity_MJ_per_m3_K": 2.66, "heat_carriers": {"median_free_path_nm": null, "median_speed_km_per_s": 2.5, "median_lifetime_ps": null, "percent_of_heat_capacity_that_carries_half_the_heat": null}, "frequency_below_which_heat_is_carried_cm-1": {"50%": 63, "90%": 542}, "percent_of_heat_by_frequency_cm-1": {"0 to 100": 64, "100 to 200": 13, "200 to 300": 5, "300 to 400": 3, "400 to 500": 1, "500 to 600": 3, "600 to 700": 4, "over 700": 5}, "percent_of_heat_by_branch": {"1": 21, "2": 13, "3": 8, "4": 5, "5": 11, "6": 0, "7 to 117": 43}, "modes_that_carry_the_most_heat": [{"branch": 1, "at": "q = (1/5, 0, 1/5)", "equivalent_wavevectors": 12, "frequency_cm-1": 39, "speed_km_per_s": 2.8, "lifetime_ps": null, "percent_of_heat": null}, {"branch": 5, "at": "q = (1/5, 0, 0)", "equivalent_wavevectors": 6, "frequency_cm-1": 52, "speed_km_per_s": 5.3, "lifetime_ps": null, "percent_of_heat": null}, {"branch": 3, "at": "q = (1/5, 0, 1/5)", "equivalent_wavevectors": 12, "frequency_cm-1": 62, "speed_km_per_s": 3.8, "lifetime_ps": null, "percent_of_heat": null}, {"branch": 2, "at": "q = (0, 0, 1/5)", "equivalent_wavevectors": 2, "frequency_cm-1": 26, "speed_km_per_s": 2.6, "lifetime_ps": null, "percent_of_heat": null}, {"branch": 1, "at": "q = (0, 0, 1/5)", "equivalent_wavevectors": 2, "frequency_cm-1": 26, "speed_km_per_s": 2.6, "lifetime_ps": null, "percent_of_heat": null}, {"branch": 2, "at": "q = (1/5, 0, 1/5)", "equivalent_wavevectors": 12, "frequency_cm-1": 48, "speed_km_per_s": 3.3, "lifetime_ps": null, "percent_of_heat": null}, {"branch": 1, "at": "q = (1/5, 0, 0)", "equivalent_wavevectors": 6, "frequency_cm-1": 26, "speed_km_per_s": 2.4, "lifetime_ps": null, "percent_of_heat": null}, {"branch": 2, "at": "q = (1/5, 0, 2/5)", "equivalent_wavevectors": 12, "frequency_cm-1": 61, "speed_km_per_s": 2.9, "lifetime_ps": null, "percent_of_heat": null}], "heat_capacity_weighted_anharmonic_linewidth_percent_of_frequency": 6.0, "cubic_forces_at_classical_thermal_displacements_percent_of_harmonic": 19, "four_phonon_percent_of_heat_carrying_phonons_scattering": 17, "tunnelling_percent_of_conductivity": 45}, "ground_state": {"method": "r²SCAN", "program": "dft", "energy_above_hull_meV_per_atom": 0, "magnetic_order": "none"}, "notes_on_the_results": {"notes": ["Each supercell was also run at half its displacements. The harmonic constants were fitted to the combination of both sets of forces in which the quartic ones cancel.", "The values along a and b aren't settled, since in the relaxation-time approximation they change by 26% between a coarser mesh of phonons and this one.", "In a piezoelectric crystal single modes' lifetimes are sensitive to the dynamical quadrupoles, which are left out. So the listed modes have no lifetimes or shares of the heat, and only the speed is given for the carriers.", "The conductivity would be 18% higher without four-phonon scattering, and 3% lower in the relaxation-time approximation.", "Our own correction for the longest sound waves, which phono3py's mesh samples poorly, gives 8% of the conductivity.", "Tunnelling isn't calculated again for the mean values without four-phonon scattering, with one isotope of each element and in grains, but is held at 0.83 W/(m K).", "By the fitted force constants, the lowest optical mode at Γ is 37 cm⁻¹, moving the atoms mostly along c, with 99% of its kinetic energy on Ta; and the lowest mode of the waves that double the cell, at M, is 33 cm⁻¹, moving the atoms mostly along c, with 98% of its kinetic energy on Ta. Under 40 cm⁻¹ the fit can be off by tens of cm⁻¹, and can hide a weak instability.", "At 600 K its phonons are strongly damped. Heat then also shifts their frequencies, which is left out, and can change the value by a third or more.", "A separate calculation of its harmonic spectrum, by frozen waves, found no imaginary mode at its own wavevectors."]}, "run_times": {"this_property": ["Drawing of randomly displaced supercells: 3 s on 4 vCPUs (AMD EPYC).", "r²SCAN single point, 42 runs: from 12 s (117 atoms, 2 k-points) to 46 s (195 atoms, 4 k-points) on 16 vCPUs (AMD EPYC), summing to 14 min.", "r²SCAN single point, 38 runs: from 29 s (117 atoms, 2 k-points) to 2.9 min (195 atoms, 2 k-points) on 4 vCPUs (Intel Xeon), summing to 50 min.", "r²SCAN DFPT permittivity and Born charges with their ground state (39 atoms, 3×3×3 k-mesh, further k-points of its own for the field's response): 53 s on 16 vCPUs (AMD EPYC).", "phono3py and FourPhonon, phonon Boltzmann transport with three-phonon scattering and randomly sampled four-phonon processes, after a fit of force constants to given forces (39 atoms, 125 three-phonon q-points): 4.0 min on 16 vCPUs (AMD EPYC).", "Together these used 8.5 vCPU-hours."]}}